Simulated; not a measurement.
{"material": "amorphous SiO₂/largely crystalline HfO₂ with an oxide layer of 50% Ge and 50% Lu, at 10.9×10¹⁴ cations/cm²", "family": "thinner and thicker dipole layers between amorphous silica and largely crystalline hafnia", "design": {"dopant": "Ge", "codopant": "Lu", "share": 50, "cations": 12}, "added_cations_1e14_per_cm2": {"Ge": 5.44, "Lu": 5.44}, "method": "Learned potentials made this structure. NEP89 quenched the two films, and PET-MAD relaxed them, and then, with every mass set to 25 u, melted the middle of the stack at 5000 K, held it at 3200 K for 4.5 ps, cooled it to 1400 K in 9 ps and then to 100 K, and relaxed it. r²SCAN at 500 eV (PAW, Γ point, dipole correction) then relaxed it for up to 12 steps, towards 0.12 eV/Å. Atoms tagged 0 stayed where the potentials put them, and those tagged 2 moved as one body. The undoped stacks' and crystalline oxides' values were calculated beforehand in the DFT code, with the same PAW files. A threshold shift is the vacuum step of a blank, which is the same stack with a layer of HfO₂, less this stack's. The blank's layer has as many cations as this one. What HSE06 adds to the blank is taken from a blank with eight. No cell was tested for whether bonds still join the silica to the hafnia.", "check_against_measurements": "At this dose the method failed its check. With La, Al and Y, mean shifts from the blank were 0.37 V off, where predicting no shift gives 0.29, though the three came out in the measured order. From the stack with no layer, which wasn't the check's zero, they were 0.20 V off. The measured values were interpolated or scaled from other doses, and the other elements and quantities are unchecked at this one. No measured shift was compared for Ge. No measured shift was compared for Lu.", "limits": "There is no silicon channel, gate metal or fixed charge, and the layer was put at the interface by hand. The potentials have no explicit long-range electrostatics. PET-MAD's energies favour large dipoles more than r²SCAN's do, so it probably exaggerates differences between layers. The slab's free faces can set its gap. The melt's height is fixed by an assumed volume for each oxide, which the added thickness mostly repeats.", "note": "This is one small glass. Its step scatters from glass to glass by 0.6 to 1.2 V, depending on the layer, so only the mean of many is a prediction. A state's shares are as the DFT code divides it among the atoms, and another division would give other shares.", "zero_of_the_shifts": "The blank only adds HfO₂ to HfO₂, which should shift nothing, yet its vacuum step lies 0.41 ± 0.05 V from that of the stack with no layer, for an unknown cause. So the zero of these shifts is unsure by about that much, and those from the blank were mostly more negative than the measured ones. This layer's mean shift is negative from the blank and positive from the stack with no layer, so the calculation doesn't show which way it moves a threshold.", "threshold_shift_of_all_cells_V": {"mean": -0.181, "standard_error": 0.082, "cells": 127, "mean_from_the_stack_with_no_layer": 0.219}, "r2SCAN": {"vacuum_step_hafnia_less_silica_eV": -0.899, "slab_gap_eV": 3.543, "highest_filled_state_shares": {"O": 0.94, "Si": 0.02, "Hf": 0.02, "Ge": 0.0, "Lu": 0.02}, "lowest_empty_state_shares": {"O": 0.6, "Si": 0.02, "Hf": 0.04, "Ge": 0.3, "Lu": 0.05}, "threshold_shift_V": -1.352, "largest_force_left_eV_per_angstrom": 0.227, "dopants": {"Ge": {"effective_coordination_number": 3.9, "oxygen_bond_angstrom": 1.755, "share_of_its_oxygens_on_Si": 0.16, "share_of_its_oxygens_on_Hf": 0.32}, "Lu": {"effective_coordination_number": 5.34, "oxygen_bond_angstrom": 2.214, "share_of_its_oxygens_on_Si": 0.37, "share_of_its_oxygens_on_Hf": 0.37}}, "Si_O_Si_bridges": 42, "oxygens_on_one_Si": 12, "O_O_bonds": 0}, "structure_from_the_learned_potentials": {"cell_angstrom": [10.5, 10.5, 30.0], "elements": "O O O O O Si Si Si Si O Si Si O O O O O O O O Si Si O O Si Si O O O O Si O O Si Si O O Si O O Si Si Si Si O Si O O O O O O Si Si O O O Si O O O O O Si O O O O O Si O O Hf O Hf Hf Hf Hf O O O O O O O O O O O Hf O O O O O O O O O O O O O O Hf Hf Hf O O O O O Hf Hf Hf O O O O O Hf Hf Hf Hf Hf Hf O Hf O Hf Hf O O O O O Hf Hf O O Hf O O O O O O Ge Lu O O O O Lu O Lu O O O O Ge O O Ge O Ge O Ge Ge Lu O O Lu Lu O O O", "tags": "011010011110010011100101011000111100001111111011100001110000000000111001221111211121211221222121121212211212212121211212122122221122111121222112111111111111111111111111111111111", "positions_angstrom": [[1.5, 6.109, 8.454], [0.096, 7.702, 15.95], [1.431, 9.709, 10.999], [9.453, 1.032, 5.127], [10.063, 8.496, 12.528], [4.208, 8.184, 6.132], [9.647, 2.476, 5.922], [7.233, 5.256, 12.079], [0.755, 8.294, 11.419], [4.102, 10.263, 10.865], [8.111, 4.584, 9.332], [3.072, 6.487, 8.32], [7.533, 4.379, 7.823], [8.619, 4.559, 12.48], [8.498, 3.562, 5.508], [2.8, 2.696, 7.446], [2.259, 1.372, 9.771], [2.421, 1.168, 12.386], [8.246, 10.213, 14.799], [9.347, 2.106, 7.485], [7.524, 4.675, 6.237], [2.508, 2.311, 13.514], [7.769, 8.031, 7.566], [2.62, 1.454, 14.96], [6.704, 9.218, 7.596], [0.016, 6.622, 8.785], [6.745, 9.25, 12.427], [3.265, 4.152, 5.362], [8.193, 6.123, 5.852], [9.105, 8.671, 5.326], [2.572, 0.353, 11.016], [5.912, 4.585, 12.722], [9.004, 0.619, 9.648], [7.985, 1.613, 10.508], [9.963, 10.041, 5.638], [0.976, 9.902, 5.119], [5.645, 8.907, 6.41], [2.952, 1.328, 8.311], [6.447, 1.071, 10.312], [4.037, 5.505, 14.535], [6.077, 7.939, 13.006], [3.474, 6.756, 11.45], [9.524, 7.78, 17.183], [4.355, 4.62, 13.214], [1.297, 3.327, 13.486], [2.338, 2.895, 5.889], [8.453, 1.486, 12.012], [3.595, 6.773, 9.845], [7.182, 5.379, 10.442], [3.351, 7.867, 7.485], [0.69, 3.065, 5.757], [9.98, 10.101, 7.26], [4.397, 5.188, 6.0], [5.292, 0.066, 9.766], [5.936, 9.239, 9.061], [4.724, 7.488, 12.22], [5.934, 4.643, 5.797], [2.359, 10.478, 5.734], [3.961, 5.355, 7.568], [3.424, 9.337, 5.312], [2.252, 0.192, 7.366], [2.692, 1.472, 5.139], [4.458, 0.77, 8.574], [8.807, 7.499, 6.459], [10.143, 7.243, 7.322], [4.354, 6.725, 5.385], [0.118, 7.631, 10.06], [9.513, 5.403, 9.177], [8.209, 3.095, 9.925], [9.003, 0.622, 8.042], [7.481, 0.161, 7.612], [2.046, 7.399, 11.972], [3.968, 4.937, 24.452], [5.118, 3.186, 24.877], [8.289, 8.226, 20.819], [5.686, 3.119, 19.366], [0.153, 3.03, 19.669], [9.947, 4.106, 13.872], [10.368, 3.196, 24.881], [1.54, 10.095, 21.18], [4.114, 10.215, 20.863], [9.606, 1.335, 19.285], [2.676, 3.194, 24.828], [8.319, 1.43, 16.965], [5.439, 4.938, 23.063], [9.404, 3.121, 21.244], [9.319, 6.59, 20.766], [5.438, 8.439, 23.061], [10.365, 10.195, 24.876], [5.696, 10.2, 19.559], [7.923, 10.194, 24.826], [7.965, 8.443, 22.869], [5.44, 1.441, 23.058], [6.853, 1.394, 19.274], [2.674, 10.191, 24.824], [9.361, 9.966, 20.872], [8.187, 7.935, 16.113], [2.718, 1.446, 22.869], [1.865, 8.761, 18.932], [2.716, 8.445, 22.864], [8.997, 4.065, 19.006], [5.116, 10.19, 24.874], [5.113, 6.688, 24.876], [9.676, 2.305, 14.733], [5.594, 6.742, 19.542], [1.304, 10.196, 23.351], [3.002, 1.504, 20.683], [7.967, 4.942, 22.871], [10.364, 6.692, 24.877], [4.389, 8.539, 18.919], [7.922, 6.696, 24.827], [9.689, 8.96, 18.281], [6.557, 3.19, 23.351], [8.214, 1.396, 20.804], [1.307, 3.196, 23.353], [4.066, 3.294, 20.582], [6.807, 6.664, 21.245], [7.968, 1.445, 22.87], [6.812, 10.263, 21.24], [7.926, 3.193, 24.828], [2.815, 5.095, 20.617], [3.966, 8.439, 24.449], [9.217, 8.443, 24.454], [8.249, 4.893, 20.752], [6.553, 6.69, 23.352], [9.22, 4.942, 24.455], [2.672, 6.695, 24.82], [3.972, 1.44, 24.452], [1.679, 6.738, 21.156], [0.302, 10.202, 19.462], [6.555, 10.191, 23.351], [0.188, 8.445, 23.065], [4.176, 6.822, 20.98], [6.842, 3.143, 21.151], [1.453, 4.565, 19.03], [6.694, 5.023, 19.322], [9.22, 1.445, 24.456], [2.894, 8.422, 20.81], [0.19, 1.448, 23.065], [2.717, 4.94, 22.867], [1.302, 6.694, 23.348], [6.269, 9.735, 16.956], [4.425, 1.344, 18.885], [0.188, 4.944, 23.062], [0.483, 0.324, 16.46], [0.176, 3.035, 17.286], [3.937, 3.072, 13.454], [3.114, 8.669, 17.689], [4.219, 5.303, 16.716], [9.15, 6.428, 17.921], [3.481, 5.227, 11.976], [3.111, 10.233, 16.838], [1.802, 5.479, 16.315], [9.212, 7.063, 14.303], [3.085, 3.382, 17.016], [1.954, 6.97, 14.798], [4.014, 5.488, 18.907], [7.279, 6.758, 12.833], [6.856, 8.436, 19.376], [6.033, 6.641, 17.215], [9.913, 1.712, 16.305], [1.614, 3.231, 21.206], [5.822, 8.001, 14.64], [1.904, 10.413, 15.482], [0.361, 5.926, 13.796], [7.212, 0.509, 15.914], [8.779, 5.084, 15.273], [6.448, 8.087, 16.283], [1.563, 4.146, 17.312], [7.943, 4.883, 17.318], [5.696, 3.591, 17.373], [5.881, 1.43, 15.413], [4.298, 1.733, 16.706], [8.565, 10.123, 12.798], [1.588, 1.409, 19.291], [3.378, 7.47, 16.518], [1.958, 9.112, 14.424]]}, "structure_after_r2SCAN": {"cell_angstrom": [10.5, 10.5, 30.0], "elements": "O O O O O Si Si Si Si O Si Si O O O O O O O O Si Si O O Si Si O O O O Si O O Si Si O O Si O O Si Si Si Si O Si O O O O O O Si Si O O O Si O O O O O Si O O O O O Si O O Hf O Hf Hf Hf Hf O O O O O O O O O O O Hf O O O O O O O O O O O O O O Hf Hf Hf O O O O O Hf Hf Hf O O O O O Hf Hf Hf Hf Hf Hf O Hf O Hf Hf O O O O O Hf Hf O O Hf O O O O O O Ge Lu O O O O Lu O Lu O O O O Ge O O Ge O Ge O Ge Ge Lu O O Lu Lu O O O", "tags": "011010011110010011100101011000111100001111111011100001110000000000111001221111211121211221222121121212211212212121211212122122221122111121222112111111111111111111111111111111111", "positions_angstrom": [[1.5, 6.109, 8.454], [0.236, 7.134, 15.647], [1.497, 9.513, 10.913], [9.453, 1.032, 5.127], [10.204, 8.27, 12.537], [4.208, 8.184, 6.132], [9.647, 2.476, 5.922], [7.309, 5.115, 11.955], [0.858, 8.101, 11.387], [4.11, 10.236, 10.861], [8.144, 4.53, 9.3], [3.072, 6.487, 8.32], [7.533, 4.379, 7.823], [8.767, 4.561, 12.302], [8.498, 3.562, 5.508], [2.8, 2.696, 7.446], [2.23, 1.297, 9.755], [2.225, 1.009, 12.315], [8.569, 9.809, 14.9], [9.347, 2.106, 7.485], [7.524, 4.675, 6.237], [2.669, 2.003, 13.495], [7.769, 8.031, 7.566], [2.942, 0.94, 14.754], [6.704, 9.218, 7.596], [0.007, 6.569, 8.762], [7.064, 9.103, 12.457], [3.265, 4.152, 5.362], [8.193, 6.123, 5.852], [9.105, 8.671, 5.326], [2.551, 0.233, 10.957], [6.074, 4.253, 12.53], [9.01, 0.596, 9.649], [7.978, 1.57, 10.515], [9.963, 10.041, 5.638], [0.976, 9.902, 5.119], [5.645, 8.907, 6.41], [2.952, 1.328, 8.311], [6.445, 1.038, 10.324], [4.168, 5.115, 14.287], [6.222, 7.846, 12.948], [3.629, 6.646, 11.377], [9.672, 7.091, 16.888], [4.498, 4.293, 12.948], [1.569, 3.081, 13.84], [2.338, 2.895, 5.889], [8.475, 1.488, 12.017], [3.694, 6.779, 9.785], [7.204, 5.369, 10.348], [3.351, 7.867, 7.485], [0.69, 3.065, 5.757], [9.98, 10.101, 7.26], [4.397, 5.188, 6.0], [5.291, 0.05, 9.76], [5.936, 9.229, 9.056], [4.852, 7.431, 12.135], [5.934, 4.643, 5.797], [2.359, 10.478, 5.734], [3.961, 5.355, 7.568], [3.424, 9.337, 5.312], [2.252, 0.192, 7.366], [2.692, 1.472, 5.139], [4.458, 0.77, 8.574], [8.807, 7.499, 6.459], [10.143, 7.243, 7.322], [4.354, 6.725, 5.385], [0.087, 7.518, 10.071], [9.564, 5.3, 9.119], [8.198, 3.048, 9.911], [9.003, 0.622, 8.042], [7.481, 0.161, 7.612], [2.145, 7.17, 11.881], [4.319, 4.256, 24.102], [5.469, 2.505, 24.527], [8.637, 7.571, 20.429], [5.973, 2.488, 19.097], [0.477, 2.328, 19.341], [10.074, 3.581, 13.549], [10.719, 2.515, 24.531], [1.86, 9.438, 20.831], [4.43, 9.551, 20.537], [9.889, 0.656, 18.893], [3.027, 2.513, 24.478], [8.513, 1.381, 16.545], [5.79, 4.256, 22.713], [9.747, 2.42, 20.923], [9.666, 5.932, 20.39], [5.788, 7.758, 22.711], [10.716, 9.514, 24.526], [6.006, 9.56, 19.219], [8.274, 9.512, 24.477], [8.316, 7.762, 22.519], [5.79, 0.76, 22.708], [7.151, 0.768, 18.919], [3.024, 9.51, 24.474], [9.69, 9.327, 20.565], [8.347, 7.378, 15.821], [3.068, 0.765, 22.519], [2.111, 8.094, 18.6], [3.066, 7.764, 22.514], [9.343, 3.386, 18.72], [5.466, 9.509, 24.524], [5.464, 6.007, 24.526], [10.002, 1.496, 14.134], [5.914, 6.085, 19.221], [1.654, 9.515, 23.001], [3.307, 0.824, 20.346], [8.317, 4.261, 22.522], [10.715, 6.011, 24.527], [4.654, 7.915, 18.601], [8.272, 6.015, 24.477], [9.872, 8.181, 18.092], [6.908, 2.509, 23.002], [8.53, 0.738, 20.449], [1.658, 2.515, 23.003], [4.38, 2.648, 20.315], [7.172, 5.988, 20.893], [8.319, 0.764, 22.52], [7.149, 9.606, 20.88], [8.276, 2.512, 24.478], [3.113, 4.416, 20.279], [4.317, 7.758, 24.1], [9.567, 7.762, 24.105], [8.588, 4.253, 20.419], [6.904, 6.008, 23.002], [9.57, 4.261, 24.106], [3.023, 6.014, 24.47], [4.322, 0.758, 24.102], [2.006, 6.062, 20.813], [0.586, 9.531, 19.129], [6.905, 9.51, 23.001], [0.538, 7.764, 22.715], [4.514, 6.187, 20.661], [7.175, 2.48, 20.821], [1.747, 3.851, 18.69], [7.011, 4.353, 18.984], [9.571, 0.764, 24.106], [3.208, 7.752, 20.464], [0.54, 0.767, 22.715], [3.068, 4.258, 22.517], [1.653, 6.012, 22.998], [6.579, 9.294, 16.917], [4.693, 0.746, 18.621], [0.538, 4.263, 22.713], [0.698, -0.194, 16.194], [0.386, 2.512, 16.794], [4.064, 2.733, 13.102], [3.378, 8.105, 17.388], [4.415, 4.823, 16.444], [9.265, 5.686, 17.485], [3.696, 5.068, 11.752], [3.342, 9.708, 16.612], [2.044, 5.116, 16.216], [9.374, 6.601, 13.934], [3.296, 2.896, 16.564], [2.096, 6.46, 14.559], [4.303, 4.829, 18.618], [7.296, 6.553, 12.792], [7.137, 7.775, 19.056], [6.166, 6.17, 16.95], [10.138, 1.171, 15.831], [1.936, 2.543, 20.864], [5.902, 7.873, 14.556], [2.159, 9.912, 15.252], [0.503, 5.422, 13.493], [7.398, 0.122, 15.85], [9.034, 4.282, 15.004], [6.647, 7.646, 16.128], [1.76, 3.613, 16.925], [8.234, 3.929, 17.006], [5.935, 2.952, 17.089], [6.043, 0.833, 15.132], [4.51, 1.222, 16.483], [8.878, 10.119, 12.886], [1.888, 0.724, 18.944], [3.644, 6.98, 16.162], [2.174, 8.628, 14.181]]}, "run_times": ["melt and quench of 2 cells with the learned potential PET-MAD, 64 runs (177 atoms): 4,263 to 6,006 s each on 4 vCPUs (AMD EPYC).", "r²SCAN relaxation, 127 runs (177 atoms): 154 to 1,325 s each on 16 vCPUs (AMD EPYC, Intel Xeon).", "HSE06 single point, 4 runs (177 atoms): 616 to 988 s each on 16 vCPUs (AMD EPYC, Intel Xeon).", "r²SCAN relaxation (177 atoms): 655 s on 16 vCPUs (Intel Xeon)."]}